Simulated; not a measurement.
{"formula": "Li2PbNpCl8", "space_group": "P-1", "property": "refractive index and optical absorption", "method": {"name": "r²SCAN+rVV10 by independent particles, moved to HSE06's gap, without excitons, local fields, phonons or spin–orbit coupling", "program": "dft", "known_error": "We have no test on magnets, and in our tests on 54 other crystals with direct gaps over 1.2 eV, it missed the refractive index measured below the gap by 3% on average."}, "notes": ["In a magnet one shift for all transitions is crude, and those within an ion's own shell, which colour many such crystals, are missing. With Pb and Np, spin–orbit coupling could lower the edge by anything from almost nothing to about 1.2 eV, and no value from this spectrum is corrected for that. If p, d or f levels of Pb and Np form a band edge, spin–orbit coupling mixes them, which can brighten a weak or forbidden transition, though not one that parity forbids, and can shrink the spread between polarisations. r²SCAN+rVV10 misplaces the f levels of Np, so the transitions from or to them are unreliable.", "Spin–orbit coupling, which is left out, splits a partly filled f shell, and may change the gap and this spectrum markedly.", "The onsets share the error of HSE06's gap. We have no test on such magnets, and in our tests on four magnetic dioxides of actinides HSE06 missed the measured gap by 0.3 eV on average.", "Coordinates of k are in the reciprocal axes of the conventional cell.", "The remaining notes are on the crystal's structure and ground state.", "A partly filled 5f shell has several states in r²SCAN, and a calculation can end in one that is up to 0.1 eV per atom above the lowest, with another gap and another ranking of the magnetic orders.", "The ground state's moments on neptunium are the spins alone, without the orbital moments that spin–orbit coupling brings. The real moments on neptunium, and their order, may be quite different, or they may vanish.", "r²SCAN puts the filled 5f levels of neptunium too high and the empty ones too low, so the real gap may be much wider than r²SCAN's, as it was by 1.5 to 2 eV in our tests of three dioxides.", "r²SCAN+rVV10 can choose the wrong magnetic order, or give one to a crystal that really has none."], "caution": "Some of these results are doubtful; see the notes after them.", "values": {"refractive_index_at_long_wavelengths": 1.82, "electronic_permittivity": 3.3, "refractive_index_at_589_nm": 1.86, "refractive_index_at_589_nm_by_polarisation": {"at 35° from b": 1.8, "at 44° from c": 1.88, "at 47° from c": 1.89}, "birefringence_at_long_wavelengths": 0.084, "birefringence_at_589_nm": 0.095, "abbe_number": 26, "onset_of_direct_absorption_at_1_per_μm_eV": 3.56, "onset_above_band_gap_eV": 0.62, "onset_of_direct_absorption_at_10_per_μm_eV": 5.2, "direct_absorption_at_589_nm_per_μm": 0, "efficiency_of_an_ideal_solar_cell_0.5_μm_thick_by_direct_absorption_percent": 2.1}, "structure": {"cell": {"a": 6.306, "b": 6.516, "c": 8.456, "alpha": 71.61, "beta": 90.32, "gamma": 79.43}, "sites": [["Li", "2i", 0.4598, 0.3569, 0.1761], ["Pb", "1a", 0, 0, 0], ["Np", "1b", 0, 0, 0.5], ["Cl", "2i", 0.1215, 0.2331, 0.6701], ["Cl", "2i", 0.1009, 0.2633, 0.2089], ["Cl", "2i", 0.3789, 0.7528, 0.5489], ["Cl", "2i", 0.4198, 0.7363, 0.0574]], "relaxed_in": "r²SCAN+rVV10", "starting_structure": "a calculated one from the Alexandria database"}, "ground_state": {"method": "r²SCAN+rVV10", "program": "dft", "energy_above_hull_meV_per_atom": 47, "magnetic_order": "ferromagnetic", "kind_of_order_is_decided_in_this_method": false}, "notes_on_the_results": {"notes": ["Every transition is moved up by 1.32 eV, which makes the least direct gap 2.93 eV, as in HSE06. That is also its band gap.", "The transition across r²SCAN+rVV10's least direct gap, at the zone-boundary point k = (0.5, 0, −0.5), is forbidden or nearly so: its Kane energy 2|p|²/m is under 0.01 eV. The first transition at that point whose mean Kane energy is 1 eV or more lies 2.66 eV higher.", "Direct absorption that is under 1 per μm, but can still matter in a thick piece, begins at the least direct gap of 2.93 eV.", "Some polarisation reaches 1 per μm at 3.06 eV, but from 3.37 to 3.53 eV none does, and only at 4.28 eV do they all. The first polarisation lies at 12° from c and the last at 30° from c, 37° apart. In between, the strongest absorption falls back to 0.09 per μm, at 3.51 eV.", "Up to 10 eV, the mean ε₂, smoothed by 0.1 eV, has peaks of 0.18 at 3.6 eV, 0.53 at 4.4 eV, 3.4 at 6.5 eV and 5.1 at 7.3 eV.", "Sunlight (AM1.5G) offers 2.2 mA/cm² above the band gap of 2.93 eV, of which a film 500 nm thick on a mirror, with no reflection at its front, absorbs 0.9. With only the radiative loss of a perfect absorber with that gap, a film's efficiency would be 2.1%.", "A weaker band lies below the main absorption, and the onset at 1 per μm may be either's.", "The remaining notes are on the crystal's structure and ground state.", "The magnetic order is undecided, since the lowest states are too close to rank with confidence.", "The gap depends on the order: in r²SCAN+rVV10 and on the same k-points, another state, with opposed spins and no net moment, has a gap that is 0.10 eV wider."]}, "run_times": {"this_property": ["HSE06 single point with band energies, 2 runs (12 atoms, 24 k-points, bands at 4 k-points, spin-polarised): 3.4 to 3.9 min each on 16 vCPUs.", "PBEsol+U single point, 2 runs (12 atoms, 12 k-points, spin-polarised): 24 s to 2.3 min each on 4 vCPUs (Intel Xeon).", "PBEsol+U search for the lowest filling of the orbitals (12 atoms, 12 k-points, spin-polarised, light settings): 2.6 min on 4 vCPUs (Intel Xeon).", "r²SCAN+rVV10 single point with independent-particle optics, 2 runs (12 atoms, 144 k-points, spin-polarised): 3.6 min (1 k-point for the optics, 34 empty bands) and 14 min (71 empty bands, k·p interpolation between the k-points) on 16 vCPUs.", "Together these used 7.1 vCPU-hours."]}}